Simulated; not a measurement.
{"step": "SiH3Cl* → SiH3* + Cl*", "covered_by": "W*, 23 in the cell, or 18.5 a nm²", "face": "tetragonal WSi₂(112)", "about": "Part of a network of reactions for the thermal atomic layer deposition of WSi2 on itself. The slab was cut from the crystal at rev-vdW-DF2's lattice (a = 3.226, c = 7.858 Å), and is 8.4 Å thick, with its lowest 57% of atoms held and Si outermost. In rev-vdW-DF2 it had the lowest surface energy of 19 endings of 9 low-index faces that aren't polar, each in its smallest cell, at chemical potentials midway between those of the film's equilibria with its two neighbouring solids. In rev-vdW-DF2's tests of this slab with Cl, CO and an adatom, a finer k-mesh than the energies' moved an energy of adsorption by up to 0.005 eV (0.3%), a wider cell (where the site was the same) by 0.04 eV (2.4%), and more held layers by 0.09 eV (5.5%), where the percentages are of those energies' mean size. Its outer atoms shift off their symmetric places, in patterns that lie within 0.02 eV a cell of one another. The film is taken to be this form of the crystal, though it may grow in another, or be amorphous.", "method": "Plane-wave PAW DFT in our DFT code. rev-vdW-DF2 made the structures and vibrations, from starts that learned potentials proposed, and r²SCAN+rVV10, optB88-vdW and RPBE are single points on those structures. optB88-vdW is close kin to rev-vdW-DF2, so their agreement shows little. RPBE has no dispersion, so it binds large fragments too weakly, to the slab and to each other. A star marks what is adsorbed. Energies are electronic, with no zero-point energy unless they say so. PET-MAD ran with D3 dispersion. The slab is W24Si60, with its lowest 48 atoms held, in a cell of 1.24 nm² by 27.5 Å, with a dipole correction. Its k-mesh is 2×2 shifted for structures and 3×3 for energies, which are extrapolated from a Gaussian smearing of 0.2 eV. Each energy had a search for lower electronic states. rev-vdW-DF2's also tested for a magnet, and the other methods have spin only where it found one. In a bond or a structure the slab's atoms are marked (s) and the layer's (l), and z is from the slab's highest atom under the layer alone. Atoms count as bonded within 1.22 times the sum of their covalent radii plus 0.1 Å, and hollows of different stacking aren't told apart. Wavenumbers are with the slab held still, so by the reduced mass the stretch of a bond to one of its atoms is too low, by up to about half where that atom is much the lighter. The layer is held still too, so the stretch of a heavy atom's bond to one of its light atoms can be several times too low. The layer serves as the surface. Its atoms stay near their places in the lowest arrangement found in which all touch the slab, and none of the slab's moves by over about 1.8 Å. Each energy is taken against that layer alone. Whatever the equation names is added to the whole layer. Whether such a layer would form, or last at a process's temperature, isn't tested here. Each reactant and product is at its lowest found, in a cell of its own with the whole layer.", "the_layer_alone_in_rev-vdW-DF2": {"copies_by_their_bonds": {"W to 1 Si": 8, "W to 5 Si and 2 W": 5, "W to 2 Si": 4, "W to 3 Si and 1 W": 3, "W to 2 Si and 1 W": 2, "W to 5 Si and 1 W": 1}, "contacts_of_bonding_length_between_copies": {"W–W": 73}}, "search": "The learned potential PET-MAD began 18 scans and 40 guesses with the bonds half made, and refined the lowest. DFT tried 2 of its lowest paths, and a lower one may exist. Moves between sites are taken to be faster than the step.", "known_errors": ["Against 15 barriers of small molecules on Ru, Rh, Ir and NiAl, derived from measurements (three are those of functionals that match molecular beams, one of them RPBE), the mean absolute error was 0.41 eV (46% of the mean size) in rev-vdW-DF2, 0.50 (55%) in r²SCAN+rVV10, 0.35 (39%) in optB88-vdW and 0.16 (18%) in RPBE. On average rev-vdW-DF2 put the 7 from the gas 0.56 eV (77%) too low, the 5 splittings on the surface 0.29 eV (31%) too low and the 3 recombinations 0.28 eV (22%) too high. In rev-vdW-DF2, 29 differences between them of over 0.2 eV (0.87 on average) were 58% off, and 86% had the right sign. So rev-vdW-DF2 missed our pass mark (0.2 eV and 25%, with differences under 50% off and 85% right in sign). RPBE met it. Trends between faces are barely tested. No measured case had a halogen, a precursor or a large ligand, or was on Mo or a silicide.", "That check is of clean faces. Among spectators only two values were checked, water's binding among O on Ru and CO's barrier to burning among O on Rh (with 0.44 of a layer, against the measured 0.5), and the mean absolute error was 0.18 eV (20% of the mean size) in rev-vdW-DF2, 0.33 (37%) in r²SCAN+rVV10, 0.18 (21%) in optB88-vdW and 0.27 (30%) in RPBE. These are too few for a pass.", "A lower arrangement may exist. A fragment that is no step's reactant has seldom had such a start.", "Of 161 random states and tops on covered faces, a search twice as long from another seed found one lower by over 0.1 eV for 29 (18%), by 1.12 eV at most, and only a higher one for 25. It found one for 1 of the 2 that had none.", "In 14 random cases with no spin in the narrower cells, VASP's r²SCAN+rVV10 gave the saddles' heights over their two ends within 0.008 eV of this program's on average (1.0% of their mean size), and 0.04 eV at worst."], "outcome": "On the lowest proposed path DFT found no saddle, and its start relaxed straight to the products. The top is no stationary point: DFT relaxed it with its reacting coordinates held where PET-MAD's path was highest, and with springs on any other bond within the adsorbate that was about to part. Its distances from the slab were held too, as a first relaxation slid away from that point or was otherwise unsound.", "top_above_the_free_molecule_eV": {"covered": {"rev-vdW-DF2": -3.3, "r²SCAN+rVV10": -3.72, "optB88-vdW": -3.17, "RPBE": -2.55, "range": "1.17 eV, 37% of their mean size (0.55 eV without RPBE)", "signs": "agree"}, "clean": {"rev-vdW-DF2": -0.07, "r²SCAN+rVV10": -0.03, "optB88-vdW": -0.06, "RPBE": 0.6}}, "top_above_the_products_eV": {"covered": {"rev-vdW-DF2": 1.6, "r²SCAN+rVV10": 1.74, "optB88-vdW": 1.59, "RPBE": 1.57, "range": "0.17 eV, 10% of their mean size (0.15 eV without RPBE)"}}, "rates": {"about": "By transition-state theory, at kT/h over the highest in free energy of the top and the two sides, with no tunnelling, diffusion or count of equivalent paths. Where two fragments meet, a constant is per site, and is to be multiplied by both coverages. The adsorbate's atoms vibrate harmonically on a rigid slab, with imaginary modes and those under 50 cm⁻¹ raised to that, which understates the entropy of what is loosely bound. They leave out the layer's own vibrations and the entropy of its arrangements. The reactants apart have no energy here, so no rise to them is counted.", "°C": [200, 300, 400], "backward": {"rev-vdW-DF2_zero_point_change_to_the_top_eV": 0.0, "rev-vdW-DF2_prefactor_over_the_top_at_300_°C_per_s": "6.7e+12", "log10_rate_constant_per_s": {"rev-vdW-DF2": [-4.3, -1.3, 0.8], "r²SCAN+rVV10": [-5.8, -2.5, -0.2], "optB88-vdW": [-4.1, -1.2, 0.9], "RPBE": [-3.9, -1.0, 1.1], "range": [1.9, 1.5, 1.3], "range_without_RPBE": [1.7, 1.3, 1.1]}}}, "in_rev-vdW-DF2": {"apart": {"Cl*": "Cl to 2 W", "SiH3*": "Si to 3 W; H to 1 W (×2)"}, "along_the_path": {"top": {"eV_against_the_top_on_the_structures_mesh": 0.0, "parting_Si1–Cl5_Å": 2.28, "bonded": "Si to 3 W; H to 1 W (×2); Cl to 1 W"}, "after": {"eV_against_the_top_on_the_structures_mesh": -1.29, "parting_Si1–Cl5_Å": 3.24, "bonded": "Si to 3 W; H to 1 W (×2); Cl to 2 W"}}, "at_the_top": {"bonds_to_the_slab_Å": {"Si1–W(l)": [2.5, 2.56, 3.05], "H3–W(l)": [1.82], "H4–W(l)": [1.81], "Cl5–W(l)": [2.57]}, "own_bonds_Å": {"Si1–H2": 1.49, "Si1–H3": 1.77, "Si1–H4": 1.77, "Si1–Cl5": 2.28}, "bader_charge_e": -0.83, "bader_charges_e": {"Si1": 1.49, "H2": -0.63, "H3": -0.51, "H4": -0.49, "Cl5": -0.69}, "work_function_eV": {"the_layer_alone": 4.53, "with_it": 4.56}, "wavenumbers_cm-1": "41i 53 169 206 269 331 406 428 698 719 934 1037 1628 1661 2140", "structure_Å": "Si1 0.00 0.00 4.33; H2 -0.27 -0.15 5.79; H3 0.69 -1.63 4.32; H4 -1.22 1.28 4.28; Cl5 1.87 1.27 4.65; W(l) 1.64 1.26 2.09; W(l) 0.27 -1.83 2.56; W(l) -1.49 0.88 2.54"}}, "notes": ["SiH3Cl* has no energy on this layer, as no state was found in which both stay whole.", "The two faces' tops are bound in unlike ways, so their difference includes a change of path."], "doubts": ["Some of these results are doubtful; see the notes after them."], "notes_on_the_results": {"doubts": ["In rev-vdW-DF2 1 of 5 starts of SiH3* didn't stay as they were. The lowest of those became SiH* + 2 H*, 0.40 eV below the given state, which may be short-lived.", "The layer itself may not last. In rev-vdW-DF2 a structure of it in which a copy rose out of contact with the slab lay 0.14 eV lower, and was set aside."]}, "run_times": ["a search for a fragment's layers with the learned potential PET-MAD (112 atoms): 5,081 s on 16 vCPUs (AMD EPYC).", "anneals by molecular dynamics, and relaxations with a learned potential, and not DFT (107 atoms): 39 s on one shared H100.", "relaxations with a learned potential, and not DFT (107 atoms): 2 s on one shared H100.", "rev-vdW-DF2 relaxation of a slab in our DFT code, 5 runs (107 atoms): 94 to 256 s each on 16 vCPUs (AMD EPYC).", "rev-vdW-DF2 single point on a slab in our DFT code, with a search for lower electronic states, 4 runs (107 to 112 atoms): 27 to 573 s each on 16 vCPUs (AMD EPYC, Intel Xeon).", "a search for a fragment's poses with the learned potential PET-MAD (112 atoms): 699 s on 16 vCPUs (AMD EPYC).", "a search for a step's saddles with the learned potential PET-MAD (112 atoms): 1,310 s on 16 vCPUs (AMD EPYC).", "rev-vdW-DF2 search for a saddle and its ends in our DFT code, with the learned potential PET-MAD choosing the steps, 2 runs (112 atoms): 1,645 to 4,558 s each on 16 vCPUs (Intel Xeon).", "r²SCAN+rVV10 single point on a slab in our DFT code, with a search for lower electronic states, 2 runs (107 to 112 atoms): 396 to 425 s each on 16 vCPUs (Intel Xeon).", "optB88-vdW single point on a slab in our DFT code, with a search for lower electronic states, 2 runs (107 to 112 atoms): 53 to 154 s each on 16 vCPUs (AMD EPYC, Intel Xeon).", "RPBE single point on a slab in our DFT code, with a search for lower electronic states, 2 runs (107 to 112 atoms): 47 to 74 s each on 16 vCPUs (AMD EPYC, Intel Xeon).", "rev-vdW-DF2 relaxation of a held top in our DFT code, with the learned potential PET-MAD choosing the steps (112 atoms): 113 s on 16 vCPUs (AMD EPYC).", "rev-vdW-DF2 force constants of an adsorbate by finite differences in our DFT code (112 atoms): 1,021 s on 16 vCPUs (Intel Xeon)."]}